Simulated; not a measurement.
{"formula": "ThNBr", "space_group": "P4/nmm", "property": "point defect", "of": {"defect": "Tm on Th's site"}, "method": {"name": "HSE06 supercell at one k-point, with the atoms held where r²SCAN+rVV10 left them after a search in PBEsol, and corrected for its size, with the 4f electrons of Tm held in the core, as many as Tm³⁺ has", "program": "VASP 6.6.1, with our DFT code for the band gap and the permittivities, and pydefect 0.10.1 for the correction", "known_error": "This sort of defect wasn't checked systematically, but donors' levels deeper than 0.1 eV were 0.3 eV from measured ones on average, and anion vacancies' 0.5 eV; any level at which the 4f shell of Tm gains or loses an electron is missing, and so is any charge that needs one."}, "notes": ["Charges from +3 to −1 were calculated, in a supercell of 48 atoms whose images lie 11.2 Å apart. There, at one mean-value k-point, away from Γ, VASP relaxed 13 defect structures with PBEsol, and then, with r²SCAN+rVV10, the best at each charge that the defect held. A relaxation stops, often at its first step in the second functional, once it is predicted to gain under 4 meV more in the first or 8 meV in the second, and that gain is counted. One that runs out of steps may have up to 50 meV left. The size correction (after Kumagai and Oba) uses a static permittivity of 11 to 25 by axis.", "VASP then ran HSE06 on six of the defect's structures and on the perfect cell, with the atoms held. Those are the states that were stable in r²SCAN or might become so, and the hybrid hasn't tested any other charge. The valence-band top is the perfect cell's highest level, moved by r²SCAN's step from its k-point to the true top, and the gap of 3.6 eV is HSE06's by our DFT code. These values leave out spin–orbit coupling, which hardly changes the ground state's gap.", "This Tm has no valence electron left to give once the defect's charge is −1, so at +3 the further holes are on the host's atoms. Only the nearest neighbours are listed, so longer bonds may be left out.", "The remaining notes are on the crystal's structure and ground state.", "The gap in r²SCAN+rVV10 is typically 20 to 30% too narrow, by our tests."], "caution": "Some of these results are doubtful; see the notes after them.", "values": {"host_band_gap_eV": 3.63, "stable_charges": [3, -1], "transition_levels": [{"charges": "+3/-1", "above_valence_band_eV": 0.89, "below_conduction_band_eV": 2.74}]}, "structure": {"origin_choice": 2, "cell": {"a": 4.093, "c": 7.585}, "sites": [["Th", "2c", 0.25, 0.25, 0.1514], ["N", "2a", 0.75, 0.25, 0], ["Br", "2c", 0.25, 0.25, 0.6334]], "relaxed_in": "r²SCAN+rVV10", "starting_structure": "a calculated one from the Materials Project"}, "ground_state": {"method": "r²SCAN+rVV10", "program": "our DFT code", "energy_above_hull_meV_per_atom": 0, "magnetic_order": "none"}, "notes_on_the_results": {"notes": ["As the Fermi level rises through the gap, the defect's charge goes from +3 to −1. (+3/−1) lies 0.89 eV above the valence-band top and 2.74 eV below the conduction-band bottom. It takes more than one electron at once (negative U), and there the charge +2 lies 0.11 eV higher, +1 lies 0.87 eV higher and 0 lies 0.61 eV higher.", "Counting from the valence-band top, the study from r²SCAN+rVV10's energies, in the same gap, has (+3/−1) at 0.89 eV.", "At a charge of −1, it has 4 N at 2.28 Å and 4 Br at 3.40 Å, where Th had 4 N at 2.35 Å and 4 Br at 3.32 Å. At a charge of +3, it has 4 N at 2.24 to 2.30 Å and 3 Br at 2.92 to 3.15 Å, where Th had 4 N at 2.35 Å and 4 Br at 3.32 Å (of which 1 Br is now 3.61 Å away), and lies 0.4 Å off the site, and 2 N atoms have moved 0.8 Å off their sites, and two N have formed a bond of 1.31 Å.", "At a charge of +3, HSE06 leaves a force of 2.7 eV/Å, net of any in the perfect cell, on an atom, so that state might gain up to some tenths of an eV by relaxing.", "The 4f electrons of Tm are held in the core, so any band edge, level or trapping that they would bring is left out. Much of the conduction-band bottom lies on Th, whose 5f levels r²SCAN+rVV10 misplaces, so the defect's levels are less sure than usual.", "HSE06 often makes so wide a gap too narrow, by a few tenths of an eV or, in the widest, by over 2 eV, so levels may lie further from one edge or both than is given, and one just inside the true gap may be missed.", "The remaining notes are on the crystal's structure and ground state.", "The crystal's strongest bonds, judged by their lengths, formed layers before its relaxation, and now form a three-dimensional network."]}, "run_times": {"this_property": ["Our DFT code, r²SCAN single point, 2 runs (6 atoms): 5 s (64 k-points) and 7 s (294 k-points) on 4 vCPUs (AMD EPYC).", "Our DFT code, r²SCAN single point with band energies, 2 runs (6 atoms, 64 k-points): 6 s (bands at 10 k-points) and 8 s (bands at 67 k-points) on 4 vCPUs (AMD EPYC).", "Our DFT code, HSE06 single point with band energies (6 atoms, 64 k-points, bands at 1 k-point): 24 s on 16 vCPUs (AMD EPYC).", "Our DFT code, r²SCAN single point with band energies (6 atoms, 144 k-points, bands at 4 k-points): 8 s on 4 vCPUs (AMD EPYC).", "Our DFT code, r²SCAN DFPT Γ-point phonons, permittivity and Born charges with their ground state (6 atoms, 64 k-points, further k-points of its own for the field's response): 33 s on 4 vCPUs (AMD EPYC).", "pydefect, finite-size charge corrections, 23 runs: 2 to 3 s each on 4 vCPUs (AMD EPYC), summing to 53 s.", "Its runs, timed or not, include those on the perfect crystal, and the semilocal search for the defect's structures."]}}